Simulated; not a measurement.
{"formula": "AuSbO4", "space_group": "Cmmm", "property": "orbital make-up of the electronic states", "method": {"name": "r²SCAN+rVV10, with Löwdin's projections of the states", "program": "our DFT code", "known_error": "In our tests on 61 crystals, our DFT code and VASP agreed within 0.05 eV on a centre and 1 point on a share nine times in ten, but another choice of orbitals often changes a share by 10 to 60% of itself, and typically moves a centre by 0.1 eV, or by 0.3 for an early metal's d and 0.7 for a metal's p."}, "notes": ["Our DFT code projects the states on free atoms' orbitals, made orthogonal by Löwdin's method, and our own script averages over energy, so counts and shares are approximate.", "A shell's centre is the mean energy of the middle 80% of its filled states, over all its element's atoms, and its marks are the means around their 10% and 90% points. Its count includes its share of the bonds, so a formally empty shell has one too.", "What a shell has below the lowest energy that is counted, as in the 2s bands of N, O and F, is left out, so its count can be short.", "Energies are from the valence-band top, and states are counted down to −12 eV, or −17 for Sb 5s. A shell may have gaps between its marks, so its centre is a mean and needn't be a level. Weight in a distant band can pull a mark far out, and the centre too.", "The shares of the highest filled and the lowest empty state are means over any states that are degenerate with them. Those within 0.3 eV can differ, since a flatter band nearby can outweigh that state.", "The rest of the states lies in shells that aren't named, such as most elements' outer s, or in no orbital, as between the atoms. Most metals' empty p shells aren't projected on, so their neighbours' counts and shares take in part of that weight.", "These states are calculated without spin–orbit coupling, which would split Au 5d and Sb 5p.", "The remaining notes are on the crystal's structure and ground state.", "In our tests on compounds of Rh, Ir, Pd, Pt or Au with oxygen or a halogen, the gap in r²SCAN+rVV10 was typically 30 to 50% narrower than HSE06's, which may itself be too wide."], "structure": {"cell": {"a": 6.634, "b": 8.205, "c": 3.031}, "sites": [["Au", "2a", 0, 0, 0], ["Sb", "2c", 0.5, 0, 0.5], ["O", "4h", 0.1934, 0, 0.5], ["O", "4i", 0, 0.3442, 0]], "relaxed_in": "r²SCAN+rVV10", "starting_structure": "a calculated one from the Alexandria database"}, "values": {"filled_shells": {"Au 5d": {"electrons_per_atom": 8.7, "centre_eV": -3.68, "lower_mark_eV": -7.1, "upper_mark_eV": -0.9}, "Sb 5s": {"electrons_per_atom": 0.7, "centre_eV": -8.54, "lower_mark_eV": -9.8, "upper_mark_eV": -5.4}, "Sb 5p": {"electrons_per_atom": 1.1, "centre_eV": -4.97, "lower_mark_eV": -7.5, "upper_mark_eV": -2.7}, "O 2p": {"electrons_per_atom": 5.0, "centre_eV": -3.24, "lower_mark_eV": -7.2, "upper_mark_eV": -0.7}}, "shares_within_0.3_eV_of_the_valence_band_top_percent": {"O 2p": 70, "Au 5d": 28, "the rest": 2}, "shares_within_0.3_eV_of_the_conduction_band_bottom_percent": {"Au 5d": 48, "O 2p": 34, "Sb 5p": 4, "Sb 5s": 1, "the rest": 14}, "shares_of_the_highest_filled_state_percent": {"O 2p": 73, "Au 5d": 26, "the rest": 1}, "shares_of_the_lowest_empty_state_percent": {"Au 5d": 53, "O 2p": 23, "Sb 5p": 7, "the rest": 17}}, "ground_state": {"method": "r²SCAN+rVV10", "program": "our DFT code", "energy_above_hull_meV_per_atom": 65, "magnetic_order": "none"}, "run_times": {"this_property": ["Our DFT code, r²SCAN+rVV10 single point with density of states (6 atoms, 200 k-points, 2,178-point k-mesh for the density of states): 7 s on 16 vCPUs (AMD EPYC)."]}}